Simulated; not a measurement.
{"series": "Defects on Si's site in β-Si3N4, at a charge of +1, as scatterers of heat", "what_changes": "the guest", "about": "These values are gathered from the members' own records, and the series may have further members that aren't given here. A pair of members is compared in the methods that have both. The methods disagree on it if two put it in opposite orders, each by more than any stated margin, and it's otherwise too close to tell if one is within that margin. Signs are counted likewise. A percentage is null where the mean size is within the margin. Agreement between methods doesn't show that they're right.", "quantities": [{"quantity": "the thermal resistivity that 1e20 defects per cm³ add at 300 K, in m K/kW", "methods_and_checks": ["Each value is from VASP's force constants in that method, our T-matrix for one defect, and phono3py's Boltzmann equation, with our own sum over the three lowest branches. HSE06 and PBEsol take part of their force constants from r²SCAN, so the three aren't independent. Scattering by free carriers is left out, and for dopants that give them the measured added resistivity is typically four times r²SCAN's. For other impurities r²SCAN's is typically off by a factor of 1.6, either way. Both missed our pass mark of 1.5. Defects nearly always lower the conductivity, so the tally of signs says little here."], "members": [{"member": "P", "note": "Our conductivity of pure β-Si3N4 is 1.5 to 2 times the measured one.", "r²SCAN": 0.418, "HSE06": 0.443, "PBEsol": 0.524}, {"member": "V", "note": "Our conductivity of pure β-Si3N4 is 1.5 to 2 times the measured one.", "r²SCAN": 3.21, "HSE06": 3.01, "PBEsol": 3.79}, {"member": "As", "note": "Our conductivity of pure β-Si3N4 is 1.5 to 2 times the measured one.", "r²SCAN": 3.66, "HSE06": 3.59, "PBEsol": 4.24}, {"member": "Nb", "note": "Our conductivity of pure β-Si3N4 is 1.5 to 2 times the measured one.", "r²SCAN": 7.62, "HSE06": 7.6, "PBEsol": 8.81}, {"member": "Rh", "note": "Our conductivity of pure β-Si3N4 is 1.5 to 2 times the measured one.", "r²SCAN": 9.98, "HSE06": 9.93, "PBEsol": 11.8}, {"member": "Sb", "note": "Our conductivity of pure β-Si3N4 is 1.5 to 2 times the measured one.", "r²SCAN": 8.39, "HSE06": 8.22, "PBEsol": 9.74}, {"member": "Ta", "note": "Our conductivity of pure β-Si3N4 is 1.5 to 2 times the measured one.", "r²SCAN": 10.5, "HSE06": 10.5, "PBEsol": 12.0}, {"member": "Ir", "note": "Our conductivity of pure β-Si3N4 is 1.5 to 2 times the measured one.", "r²SCAN": 12.3, "HSE06": 12.3, "PBEsol": 13.9}], "agreement": {"all methods": {"on_each_member's_sign": {"agree": 8, "disagree": 0}, "on_each_pair's_order": {"agree": 28, "disagree": 0}}, "HSE06 against r²SCAN": {"on_each_member's_sign": {"agree": 8, "disagree": 0}, "on_each_pair's_order": {"agree": 28, "disagree": 0}, "mean_difference": -0.0606, "mean_absolute_difference_as_percent_of_the_mean_size": 1.0, "mean_absolute_difference_in_changes_between_members_as_percent_of_their_mean_size": 1.9}, "PBEsol against r²SCAN": {"on_each_member's_sign": {"agree": 8, "disagree": 0}, "on_each_pair's_order": {"agree": 28, "disagree": 0}, "mean_difference": 1.09, "mean_absolute_difference_as_percent_of_the_mean_size": 15.6, "mean_absolute_difference_in_changes_between_members_as_percent_of_their_mean_size": 14.4}}}, {"quantity": "the fall in the conductivity, as a mean over directions, at 300 K with 1e20 defects per cm³, in per cent", "methods_and_checks": ["Each value is from VASP's force constants in that method, our T-matrix for one defect, and phono3py's Boltzmann equation, with our own sum over the three lowest branches. HSE06 and PBEsol take part of their force constants from r²SCAN, so the three aren't independent. Scattering by free carriers is left out, and for dopants that give them the measured added resistivity is typically four times r²SCAN's. For other impurities r²SCAN's is typically off by a factor of 1.6, either way. Both missed our pass mark of 1.5. Defects nearly always lower the conductivity, so the tally of signs says little here."], "members": [{"member": "P", "note": "Our conductivity of pure β-Si3N4 is 1.5 to 2 times the measured one.", "r²SCAN": 8.0, "HSE06": 8.4, "PBEsol": 7.9}, {"member": "V", "note": "Our conductivity of pure β-Si3N4 is 1.5 to 2 times the measured one.", "r²SCAN": 40.0, "HSE06": 38.4, "PBEsol": 38.5}, {"member": "As", "note": "Our conductivity of pure β-Si3N4 is 1.5 to 2 times the measured one.", "r²SCAN": 43.3, "HSE06": 42.7, "PBEsol": 41.1}, {"member": "Nb", "note": "Our conductivity of pure β-Si3N4 is 1.5 to 2 times the measured one.", "r²SCAN": 61.3, "HSE06": 61.2, "PBEsol": 59.2}, {"member": "Rh", "note": "Our conductivity of pure β-Si3N4 is 1.5 to 2 times the measured one.", "r²SCAN": 67.5, "HSE06": 67.3, "PBEsol": 66.0}, {"member": "Sb", "note": "Our conductivity of pure β-Si3N4 is 1.5 to 2 times the measured one.", "r²SCAN": 63.6, "HSE06": 63.0, "PBEsol": 61.6}, {"member": "Ta", "note": "Our conductivity of pure β-Si3N4 is 1.5 to 2 times the measured one.", "r²SCAN": 68.6, "HSE06": 68.5, "PBEsol": 66.4}, {"member": "Ir", "note": "Our conductivity of pure β-Si3N4 is 1.5 to 2 times the measured one.", "r²SCAN": 71.9, "HSE06": 71.8, "PBEsol": 69.6}], "agreement": {"margin": 1.0, "all methods": {"on_each_member's_sign": {"agree": 8, "disagree": 0}, "on_each_pair's_order": {"agree": 27, "disagree": 0, "too_close_to_tell": 1}}, "HSE06 against r²SCAN": {"on_each_member's_sign": {"agree": 8, "disagree": 0}, "on_each_pair's_order": {"agree": 28, "disagree": 0}, "mean_difference": -0.362, "mean_absolute_difference_as_percent_of_the_mean_size": 0.9, "mean_absolute_difference_in_changes_between_members_as_percent_of_their_mean_size": 2.7}, "PBEsol against r²SCAN": {"on_each_member's_sign": {"agree": 8, "disagree": 0}, "on_each_pair's_order": {"agree": 27, "disagree": 0, "too_close_to_tell": 1}, "mean_difference": -1.74, "mean_absolute_difference_as_percent_of_the_mean_size": 3.3, "mean_absolute_difference_in_changes_between_members_as_percent_of_their_mean_size": 3.2}}}, {"quantity": "the guest's mean stiffness against being moved alone, as a change in per cent from that of the atom that it replaces", "methods_and_checks": ["Each value is from VASP's force constants in that method, our T-matrix for one defect, and phono3py's Boltzmann equation, with our own sum over the three lowest branches. HSE06 and PBEsol take part of their force constants from r²SCAN, so the three aren't independent. Scattering by free carriers is left out, and for dopants that give them the measured added resistivity is typically four times r²SCAN's. For other impurities r²SCAN's is typically off by a factor of 1.6, either way. Both missed our pass mark of 1.5."], "members": [{"member": "P", "note": "Our conductivity of pure β-Si3N4 is 1.5 to 2 times the measured one.", "r²SCAN": 24.0, "HSE06": 26.0, "PBEsol": 24.0}, {"member": "V", "note": "Our conductivity of pure β-Si3N4 is 1.5 to 2 times the measured one.", "r²SCAN": 10.0, "HSE06": 13.0, "PBEsol": 10.0}, {"member": "As", "note": "Our conductivity of pure β-Si3N4 is 1.5 to 2 times the measured one.", "r²SCAN": 13.0, "HSE06": 15.0, "PBEsol": 11.0}, {"member": "Nb", "note": "Our conductivity of pure β-Si3N4 is 1.5 to 2 times the measured one.", "r²SCAN": 11.0, "HSE06": 13.0, "PBEsol": 12.0}, {"member": "Rh", "note": "Our conductivity of pure β-Si3N4 is 1.5 to 2 times the measured one.", "r²SCAN": -15.0, "HSE06": -10.0, "PBEsol": -12.0}, {"member": "Sb", "note": "Our conductivity of pure β-Si3N4 is 1.5 to 2 times the measured one.", "r²SCAN": 10.0, "HSE06": 13.0, "PBEsol": 8.0}, {"member": "Ta", "note": "Our conductivity of pure β-Si3N4 is 1.5 to 2 times the measured one.", "r²SCAN": 23.0, "HSE06": 24.0, "PBEsol": 24.0}, {"member": "Ir", "note": "Our conductivity of pure β-Si3N4 is 1.5 to 2 times the measured one.", "r²SCAN": 1.0, "HSE06": 7.0, "PBEsol": 6.0}], "agreement": {"margin": 2.0, "all methods": {"on_each_member's_sign": {"agree": 7, "disagree": 0, "too_close_to_tell": 1}, "on_each_pair's_order": {"agree": 20, "disagree": 0, "too_close_to_tell": 8}}, "HSE06 against r²SCAN": {"on_each_member's_sign": {"agree": 7, "disagree": 0, "too_close_to_tell": 1}, "on_each_pair's_order": {"agree": 21, "disagree": 0, "too_close_to_tell": 7}, "mean_difference": 3.0, "mean_absolute_difference_as_percent_of_the_mean_size": 22.4, "mean_absolute_difference_in_changes_between_members_as_percent_of_their_mean_size": 13.7}, "PBEsol against r²SCAN": {"on_each_member's_sign": {"agree": 7, "disagree": 0, "too_close_to_tell": 1}, "on_each_pair's_order": {"agree": 21, "disagree": 0, "too_close_to_tell": 7}, "mean_difference": 0.75, "mean_absolute_difference_as_percent_of_the_mean_size": 13.1, "mean_absolute_difference_in_changes_between_members_as_percent_of_their_mean_size": 19.8}}}]}